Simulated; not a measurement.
{"formula": "Sc2NiGe3", "space_group": "Cm", "property": "optical response and colour of a metal", "method": {"name": "r²SCAN", "program": "dft", "known_error": "In our tests on 21 metals, its reflectance near 633 nm missed the measured one by 4 percentage points in the median, but by 19 to 28 in copper, TiN and AuAl₂, and in an earlier test by 38 in VN."}, "notes": ["The spectrum is that of independent particles, without local fields or spin–orbit coupling. The free electrons' damping isn't calculated, but taken as 0.1 eV. The transitions between bands are smeared by 0.1 eV, and their lifetimes, which would smooth peaks and dips, are left out.", "A reflectance is a flat surface's at normal incidence, and the colour is that of its mirror reflection in daylight. They and ε are means over polarisations. The film is free-standing and has that mean ε, and the sunlight is AM1.5G. The sphere is far smaller than the wavelength, and a value for a range is a mean over photon energy.", "The lowest plasmon is taken as the first energy at which ε₁ rises through zero with an ε₂ under 2, or under 5 if that zero is sharp. The strongest peak of energy loss can lie far higher. Over 8 eV ε₁ often grazes zero, so the plasmon can be many eV wide, and another zero could have counted. Its energy hasn't been tested against measurement."], "values": {"unscreened_plasma_energy_of_free_electrons_eV": 3.26, "least_unscreened_plasma_energy_over_polarisations_eV": 3.01, "polarisation_of_plasmon_and_onset": "in the direction in which the crystal conducts best", "lowest_plasmon_eV": 17.11, "interband_onset_eV": null, "reflectance_percent": {"450 nm": 52, "550 nm": 55, "633 nm": 54, "650 nm": 54}, "permittivity_at_633_nm": {"ε1": 1.6, "ε2": 23}, "interband_ε2": {"0.5 eV": 92, "0.75 eV": 54, "1 eV": 39, "1.25 eV": 31, "1.5 eV": 26, "2 eV": 23, "3 eV": 16, "5 eV": 11}, "colour_CIELAB": {"L*": 79, "a*": -1, "b*": 2, "C*": 2}, "sunlight_absorbed_by_an_opaque_piece_percent": 42, "daylight_through_a_10_nm_film_percent": 21, "width_of_hyperbolic_range_eV": 0.0, "absorption_of_a_small_sphere_in_water_um2_per_um3": {"400 to 700 nm": 13, "700 to 1350 nm": 5.0}, "mean_interband_ε2_from_800_to_2500_nm": 44}, "structure": {"cell": {"a": 9.999, "b": 4.028, "c": 6.504, "beta": 129.9}, "sites": [["Sc", "2a", 0, 0, 0], ["Sc", "2a", 0.1248, 0, 0.6111], ["Ni", "2a", 0.3885, 0, 0.5576], ["Ge", "2a", 0.4017, 0, 0.2025], ["Ge", "2a", 0.6767, 0, 0.9438], ["Ge", "2a", 0.7436, 0, 0.4301]], "relaxed_in": "r²SCAN", "starting_structure": "a calculated one from the Alexandria database"}, "ground_state": {"method": "r²SCAN", "program": "dft", "energy_above_hull_meV_per_atom": 82, "magnetic_order": "none"}, "notes_on_the_results": {"notes": ["The free electrons' plasma energy is 3.26 eV (3.5 at 4° from c, 3.3 along b and 3.0 nearly perpendicular to the bc plane). The plasmon is given for light polarised in the direction in which the crystal conducts best. That polarisation's ε₁ first rises through zero at 1.52 eV, but with an ε₂ of 20 that is too damped to count as a plasmon. The lowest zero that is sharp, or has little loss, is the plasmon at 17.11 eV.", "Up to 8 eV, the mean ε₂ of the transitions between bands has a local peak of 100 at 0.4 eV. For light polarised in the direction in which the crystal conducts best, the ε₂ of the transitions between bands is already over 1 at 0.3 eV, the lowest energy that is looked at, so no onset is given. A clear window, in which it stays under 1 just above the plasmon, is looked for only where the plasmon lies under 5 eV.", "At 633 nm, by axis, ε is −3.0 + 29i perpendicular to the bc plane, 0.52 + 21i along b and 7.2 + 19i along c. Depending on the polarisation, the reflectance runs from 48 to 61%, a contrast of 14 points by the unrounded values.", "The absorption of a small sphere of it in water has no strong, clear peak between 0.5 and 5 eV, but rises to 50 μm² per μm³ by 5 eV. The sphere's plasmon needs ε₁ near −3.5 and a small ε₂.", "From 1.69 eV to 4.15 eV, ε₁ is negative for one polarisation and positive for another, and that is the widest of several such stretches. But to count as hyperbolic it has to be larger in size than ε₂ in both, and no such range is 0.05 eV wide. Within that stretch it comes nearest at 2.28 eV, where ε is −7.5 + 24i nearly perpendicular to the bc plane and 6.6 + 22i at 5° from c."]}, "run_times": {"this_property": ["r²SCAN single point with independent-particle optics (6 atoms, 576 k-points, 144-point k-mesh for the optics, 88 bands, k·p interpolation between the k-points): 83 s on 4 vCPUs (AMD EPYC)."]}}